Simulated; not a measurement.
{"series": "The Sc–Al system", "what_changes": "the share of Al, and with it the structure", "about": "These values are gathered from the members' own records, and the series may have further members that aren't given here. A pair of members is compared in the methods that have both. The methods disagree on it if two put it in opposite orders, each by more than any stated margin, and it's otherwise too close to tell if one is within that margin. Signs are counted likewise. A percentage is null where the mean size is within the margin. Agreement between methods doesn't show that they're right.", "quantities": [{"quantity": "the mean ρλ at 295 K, in 1e-16 Ω m²", "methods_and_checks": ["Plane-wave PAW DFT in our DFT code, on perfect crystals, each at its functional's own 0 K lattice."], "members": [{"member": "Cu (fcc), as the reference", "r²SCAN": 6.57, "PBEsol": 6.52, "RPBE": 6.92, "r²SCAN with spin–orbit coupling": 6.58, "LAK": 6.59, "TASK": 6.57, "HSE06": 6.58, "r²SCAN in VASP": 6.57}, {"member": "Sc2Al (space group P6_3/mmc)"}, {"member": "ScAl (CsCl type)", "r²SCAN": 19.7, "PBEsol": 19.9, "RPBE": 19.6, "r²SCAN with spin–orbit coupling": 19.6, "LAK": 20.1, "TASK": 21.2, "HSE06": 19.6}, {"member": "Al2Sc (C15)", "note": "In HSE06 the program warned of a possible lower state, with a gap or unpaired spins, though true metals can get that warning too. A search of the primitive cell found none.", "r²SCAN": 13.8, "PBEsol": 13.8, "RPBE": 14.1, "r²SCAN with spin–orbit coupling": 13.9, "LAK": 13.8, "TASK": 14.3, "HSE06": 14.0}, {"member": "Al3Sc (L12)", "r²SCAN": 13.2, "PBEsol": 13.1, "RPBE": 13.4, "r²SCAN with spin–orbit coupling": 13.2, "LAK": 13.2, "TASK": 13.5, "HSE06": 13.3, "r²SCAN in VASP": 13.1}]}, {"quantity": "the bulk's mean phonon-limited resistivity at 295 K, in µΩ cm", "methods_and_checks": [{"for": ["Cu (fcc), as the reference"], "about": "Plane-wave PAW DFT in our DFT code, on perfect crystals, each at its functional's own 0 K lattice. The linearised Boltzmann equation was solved with harmonic phonons and their couplings from density-functional perturbation theory. It leaves out thermal expansion, anharmonicity, defects, and scattering by other electrons or by spins. A mean resistivity is that of the mean conductivity. A mean free path is the Fermi surface's ρλ over the resistivity, unless it's weighted by the current. This method passed its lab check on elemental metals. At room temperature the main method differed from the measured phonon-limited resistivities of 7 nonmagnetic cubic metals by 8% on average (6 too low), and gave no value for one hexagonal one. In the one magnet, whose scattering by spins it leaves out, it was 55% too low. It differed from less certain values for Ru by 13% on average (all too low)."}, {"for": ["Sc2Al (space group P6_3/mmc)", "ScAl (CsCl type)", "Al2Sc (C15)", "Al3Sc (L12)"], "about": "Plane-wave PAW DFT in our DFT code, on perfect crystals, each at its functional's own 0 K lattice. The linearised Boltzmann equation was solved with harmonic phonons and their couplings from density-functional perturbation theory. It leaves out thermal expansion, anharmonicity, defects, and scattering by other electrons or by spins. A mean resistivity is that of the mean conductivity. A mean free path is the Fermi surface's ρλ over the resistivity, unless it's weighted by the current. This method missed its lab check. At room temperature the main method differed from the measured phonon-limited resistivities of 10 compounds by a factor of 1.6 on average (7 too low). Studies of one compound can differ by 70%. It differed from 16 less certain values, most of which include defects' resistance, by a factor of 1.9 on average (15 too low)."}], "members": [{"member": "Cu (fcc), as the reference", "r²SCAN": 1.66, "PBEsol": 1.62, "RPBE": 1.87}, {"member": "Sc2Al (space group P6_3/mmc)"}, {"member": "ScAl (CsCl type)", "r²SCAN": 14.5, "PBEsol": 15.3, "RPBE": 16.8}, {"member": "Al2Sc (C15)", "r²SCAN": 15.9, "PBEsol": 18.4, "RPBE": 19.0}, {"member": "Al3Sc (L12)", "r²SCAN": 6.12, "PBEsol": 6.18, "RPBE": 7.23}]}, {"quantity": "the mean resistivity of a 10 nm square line with diffuse walls at 295 K, in µΩ cm", "methods_and_checks": ["Plane-wave PAW DFT in our DFT code, on perfect crystals, each at its functional's own 0 K lattice. Each film or square line is a flawless single crystal at 295 K, with the bulk's bands, and with walls that are assumed to scatter every electron diffusely. Grain boundaries, liners, surface states and confinement are left out, so the narrowest widths only show that model's limit. It's solved in the relaxation-time approximation, in which each state takes the transport time of the nearest patch of the Fermi surface in the bulk's full Boltzmann solution for scattering by phonons. A mean is over 192 evenly spread orientations, as for long grains in series. This model passed its lab check on elemental metals' films. With diffuse faces the main method differed from 16 measured rises in resistivity of thin single-crystal films, of 6 elemental metals and nearly all from one laboratory, by 39% on average (12 too low), where our limit for passing is 50%, and gave about half of the one magnet's. It differed from 12 less certain values by a factor of 1.5 on average. An earlier study of this model missed a stricter limit on more films. Lines are unchecked. No compound has a firm check."], "members": [{"member": "Cu (fcc), as the reference", "r²SCAN": 8.12, "PBEsol": 8.03, "RPBE": 8.68}, {"member": "Sc2Al (space group P6_3/mmc)"}, {"member": "ScAl (CsCl type)", "r²SCAN": 33.3, "PBEsol": 34.5, "RPBE": 35.6}, {"member": "Al2Sc (C15)", "r²SCAN": 29.5, "PBEsol": 32.0, "RPBE": 32.8}, {"member": "Al3Sc (L12)", "r²SCAN": 18.9, "PBEsol": 18.9, "RPBE": 20.2}]}]}